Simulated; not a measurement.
{"formula": "CuBeGaSe3", "space_group": "Cm", "property": "phonon spectrum", "method": {"name": "harmonic phonons by finite displacements in r²SCAN", "program": "The DFT code for the forces and phonopy 4.13 for the dynamical matrices, with our own scripts for the force constants, their interpolation and the sums", "known_error": "In our tests of r²SCAN on insulators without moments, the highest optical frequency at Γ, without any longitudinal shift, was typically 1.3% from the measured one (91 crystals) and the entropy at 298 K 1.2% (62), with nine in ten within about 6 and 4%, but one soft polar mode was 30% too low. Those tests had phonopy's usual interpolation, and not this one, which hasn't been tested against measurement. It's least sure for the softest sound waves, which it can make too stiff or too soft, and so for the displacements, above all in layers, chains or molecules."}, "notes": ["The force constants are from frozen waves at 6 distinct wavevectors, on a superlattice that is at least 7 Å across.", "The LO–TO splitting is from Born charges and ε∞ found by perturbation theory with r²SCAN.", "The optical frequencies at Γ are without the shift of the longitudinal modes.", "On a superlattice under 10 Å across the displacements may be off by 5% or more, since it has few of the long waves on which they rest.", "The sums over the modes are given whether or not the crystal survives to each temperature, and leave out anharmonicity and thermal expansion.", "An instability between the calculated wavevectors could be missed, as could a weak one to a uniform strain.", "The Debye temperature is that of a Debye spectrum with the same mean frequency, and can lie far from the usual one, which rests on the sound waves.", "Wavevectors q are in the reciprocal axes of the conventional cell.", "The remaining notes are on the crystal's structure and ground state.", "r²SCAN puts Cu's and Ag's filled d levels too high, so such a compound's gap is typically 0.6 to 1.1 eV too narrow, and can close."], "structure": {"cell": {"a": 12.736, "b": 3.841, "c": 5.482, "beta": 115.42}, "sites": [["Cu", "2a", 0, 0, 0], ["Be", "2a", 0.3395, 0, 0.3417], ["Ga", "2a", 0.6694, 0, 0.6829], ["Se", "2a", 0.1771, 0, 0.4139], ["Se", "2a", 0.4933, 0, 0.7338], ["Se", "2a", 0.8373, 0, 0.1153]], "relaxed_in": "r²SCAN", "starting_structure": "a calculated one, made by putting other elements into a structure from the Materials Project or the Crystallography Open Database and relaxing it with the learned potential PET-OMat"}, "values": {"has_imaginary_modes": false, "highest_frequency_cm-1": 532, "optical_frequencies_at_gamma_cm-1": [70, 105, 107, 120, 173, 179, 188, 196, 202, 222, 255, 268, 410, 442, 510], "highest_longitudinal_frequency_at_gamma_cm-1": 532, "frequencies_at_zone_boundary_cm-1": {"q = (1, 0, 0)": [53, 55, 72, 81, 94, 100, 115, 144, 184, 185, 196, 207, 222, 258, 280, 411, 462, 530], "q = (0, 0, 1/2)": [56, 67, 67, 78, 85, 93, 130, 150, 177, 192, 196, 208, 222, 265, 272, 411, 459, 527], "q = (1, 0, 1/2)": [57, 66, 68, 82, 84, 93, 121, 156, 176, 194, 196, 208, 222, 261, 277, 410, 461, 526], "q = (1/2, 1/2, 1/2)": [63, 65, 84, 101, 113, 121, 166, 179, 182, 193, 204, 213, 232, 247, 264, 415, 459, 495], "q = (1/2, 1/2, 0)": [74, 78, 84, 102, 103, 125, 158, 170, 184, 193, 205, 213, 233, 247, 265, 418, 457, 501]}, "dispersion_cm-1": {"(ζ, 0, 0)": {"ζ = 0": [0, 0, 0, 70, 105, 107, 121, 174, 181, 188, 196, 202, 221, 258, 276, 410, 452, 524], "ζ = 1/4*": [17, 24, 35, 69, 104, 104, 118, 173, 179, 187, 196, 204, 222, 258, 277, 410, 454, 525], "ζ = 1/2*": [32, 46, 66, 67, 96, 103, 112, 165, 179, 187, 196, 206, 222, 258, 278, 411, 457, 527], "ζ = 3/4*": [44, 61, 63, 85, 93, 101, 107, 153, 181, 187, 196, 207, 222, 258, 280, 411, 460, 529], "ζ = 1": [53, 55, 72, 81, 94, 100, 115, 144, 184, 185, 196, 207, 222, 258, 280, 411, 462, 530]}, "(0, ζ, 0)": {"ζ = 0": [0, 0, 0, 70, 107, 107, 120, 173, 179, 188, 198, 202, 235, 255, 268, 440, 442, 510], "ζ = 1/4*": [47, 59, 77, 98, 101, 113, 139, 177, 179, 187, 198, 207, 239, 249, 265, 434, 449, 500], "ζ = 1/2*": [73, 76, 84, 99, 104, 126, 158, 176, 180, 194, 203, 213, 233, 246, 265, 418, 457, 501], "ζ = 3/4*": [66, 73, 77, 87, 98, 122, 143, 159, 181, 187, 196, 207, 232, 251, 270, 436, 446, 511], "ζ = 1": [53, 55, 72, 81, 94, 100, 115, 144, 184, 185, 196, 207, 222, 258, 280, 411, 462, 530]}, "(0, 0, ζ)": {"ζ = 0": [0, 0, 0, 70, 105, 107, 120, 174, 179, 192, 196, 202, 221, 263, 271, 410, 444, 529], "ζ = 1/8*": [22, 24, 40, 69, 104, 104, 115, 175, 178, 188, 196, 206, 222, 264, 271, 410, 446, 529], "ζ = 1/4*": [42, 46, 66, 75, 95, 100, 106, 170, 179, 185, 196, 210, 222, 265, 271, 410, 451, 528], "ζ = 3/8*": [54, 64, 65, 78, 92, 95, 114, 160, 178, 189, 196, 209, 222, 265, 272, 411, 457, 528], "ζ = 1/2": [56, 67, 67, 78, 85, 93, 130, 150, 177, 192, 196, 208, 222, 265, 272, 411, 459, 527]}}, "density_of_states": {"bin_width_cm-1": 40, "percent_of_modes": [1, 15, 17, 6, 21, 13, 11, 0, 0, 0, 6, 6, 4, 1]}, "mean_frequency_cm-1": 207, "mean_frequency_by_element_cm-1": {"Cu": 125, "Be": 441, "Ga": 179, "Se": 166}, "debye_temperature_of_the_mean_frequency_K": 397, "widest_gap_cm-1": 130, "branch_groups": [{"branches": 13, "range_cm-1": [0, 238], "kinetic_energy_percent": {"Se": 61, "Cu": 23, "Ga": 15}}, {"branches": 2, "range_cm-1": [246, 280], "kinetic_energy_percent": {"Ga": 51, "Se": 48}}, {"branches": 2, "range_cm-1": [410, 466], "kinetic_energy_percent": {"Be": 94}}, {"branches": 1, "range_cm-1": [495, 532], "kinetic_energy_percent": {"Be": 94}}], "zero_point_energy_meV_per_atom": 38.5, "vibrational_free_energy_meV_per_atom": {"50 K": 38, "100 K": 34, "200 K": 17, "298 K": -11, "600 K": -137, "1000 K": -362}, "vibrational_entropy_J_per_K_mol_atoms": {"50 K": 3.5, "100 K": 10.6, "200 K": 22.6, "298 K": 31.2, "600 K": 47.6, "1000 K": 60.2}, "isochoric_heat_capacity_J_per_K_mol_atoms": {"50 K": 6.7, "100 K": 14.0, "200 K": 20.3, "298 K": 22.5, "600 K": 24.3, "1000 K": 24.7}, "isochoric_specific_heat_at_298_K_J_per_g_K": 0.356, "mean_on_site_force_constant_N_per_m": {"Cu": 70, "Be": 108, "Ga": 159, "Se": 154}, "rms_displacement_along_one_axis_at_298_K_Å": {"Cu": 0.118, "Be": 0.102, "Ga": 0.093, "Se": 0.088}, "rms_displacement_along_one_axis_at_0_K_Å": {"Cu": 0.051, "Be": 0.07, "Ga": 0.043, "Se": 0.041}, "rms_displacement_by_axis_at_298_K_Å": {"Cu": {"a": 0.116, "b": 0.119, "c": 0.117}, "Be": {"a": 0.102, "b": 0.105, "c": 0.103}, "Ga": {"a": 0.091, "b": 0.094, "c": 0.094}, "Se": {"a": 0.086, "b": 0.09, "c": 0.088}}}, "ground_state": {"method": "r²SCAN", "program": "dft", "energy_above_hull_meV_per_atom": 27, "magnetic_order": "none"}, "notes_on_the_results": {"notes": ["For the interpolation, each force constant, apart from the dipoles' part, which is summed by Ewald's method, is shared among its pair's periodic images, with weights that fall as the seventh power of their distance, and the shares are then adjusted to meet Born and Huang's conditions of rotational invariance and zero stress. That leaves the modes at the superlattice's own wavevectors as they were calculated.", "The zone's boundary is listed only where a wave doubles the cell. The softest mode there has 51% of its kinetic energy on Cu and 48% on Se, and moves the atoms mostly along b. Cu moves furthest.", "The dispersion's lines are in the reciprocal axes of the conventional cell, and run from Γ up to the wave that doubles the primitive cell. A point with * is interpolated, which is least sure for the lowest branches, and can make a real mode imaginary, or an imaginary one real. At ζ = 0 the longitudinal modes have their shift for that direction. On a superlattice under 10 Å across, a low mode with * can be off by half or more, as one was in our test of HfVGe."]}, "run_times": {"this_property": ["r²SCAN single point, 97 runs: from 20 s (6 atoms, 192 k-points) to 62 s (12 atoms, 96 k-points) on 4 vCPUs (AMD EPYC), summing to 69 min.", "r²SCAN DFPT permittivity and Born charges with their ground state (6 atoms, 192 k-points, 1,296-point k-mesh for the density and further k-points of its own for the field's response): 89 s on 16 vCPUs (AMD EPYC).", "phonopy, phonon spectrum and thermal properties from given force constants (6 atoms): 3 s on 4 vCPUs (Intel Xeon).", "phonopy, phonon spectrum and thermal properties from given force constants (6 atoms): 10 s on 1 vCPU (Intel Xeon).", "phonopy, phonon density of states from given force constants (6 atoms): 4 s on 1 vCPU (Intel Xeon).", "phonopy, phonon dispersion from given force constants (6 atoms): 1 s on 1 vCPU (Intel Xeon).", "Together these used 5.0 vCPU-hours."]}}